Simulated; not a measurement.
{"formula": "CaTmInCl6", "space_group": "P-31c", "property": "effective masses", "method": {"name": "r²SCAN+rVV10 without spin–orbit coupling or phonons, as the bare bands' conductivity masses, averaged over each edge's carriers at 300 K", "program": "Our DFT code and BoltzTraP2 26.3.1", "known_error": "We have no test with 4f electrons in the core, and in our tests against HSE06 with spin–orbit coupling, r²SCAN's mean masses were 8% off for the electrons of 12 semiconductors and 13% off for the holes of nine, which were mostly too light."}, "notes": ["A carrier's mass is the harmonic mean over directions.", "The distance to the next band is the least at one k-point, among the states within 0.1 eV of the edge.", "Spin–orbit coupling on its heavy atoms can change the masses markedly.", "Real 4f levels, which are left out, can lie within the gap, and then take the place of a band edge.", "The remaining notes are on the crystal's structure and ground state.", "Tm is calculated as trivalent, with its 4f electrons held in the core, so their moment and levels are left out. Its PAW file is pslibrary's, regenerated with an added f projector that was set by agreement with VASP.", "Tm's empty 4f level may really lie below the conduction band, and narrow the gap.", "The gap in r²SCAN+rVV10 is usually too narrow, unless a real 4f level lies inside it."], "values": {"electron_mass_mₑ": 1.4, "electron_masses_by_direction_mₑ": {"in the ab plane": 1.8, "along c": 0.99}, "electron_density_of_states_mass_mₑ": 3.0, "effective_density_of_conduction_states_at_300_K_per_cm3": 1.3e+20, "conduction_bottom_at": "M", "distance_to_the_next_conduction_band_eV": 0.0, "hole_mass_mₑ": 1.0, "hole_masses_by_direction_mₑ": {"in the ab plane": 1.2, "along c": 0.86}, "hole_density_of_states_mass_mₑ": 0.99, "effective_density_of_valence_states_at_300_K_per_cm3": 2.5e+19, "valence_top_at": "Γ", "distance_to_the_next_valence_band_eV": 0.37}, "structure": {"cell": {"a": 6.987, "c": 12.936}, "sites": [["Ca", "2c", "1/3", "2/3", 0.25], ["Tm", "2d", "2/3", "1/3", 0.25], ["In", "2b", 0, 0, 0], ["Cl", "12i", 0.0139, 0.3813, 0.6342]], "relaxed_in": "r²SCAN+rVV10", "starting_structure": "a calculated one from the Alexandria database"}, "ground_state": {"method": "r²SCAN+rVV10", "program": "our DFT code", "energy_above_hull_meV_per_atom": 26, "magnetic_order_without_4f_moments": "none"}, "run_times": {"this_property": ["Our DFT code, r²SCAN+rVV10 single point with band energies, 6 runs (18 atoms, 32 k-points): from 9 s (bands at 18 k-points) to 35 s (bands at 320 k-points) on 16 vCPUs (Intel Xeon), summing to 2.3 min.", "BoltzTraP2, band interpolation and Boltzmann transport (18 atoms, 8 bands, 244 irreducible k-points): 18 s on 4 vCPUs (AMD EPYC).", "Together these used 38 vCPU-minutes."]}}